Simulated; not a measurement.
{"material": "amorphous SiO₂/largely crystalline HfO₂ with an oxide layer of 75% Pm and 25% Sn", "family": "dipole layers between amorphous silica and largely crystalline hafnia", "design": {"dopant": "Sn", "codopant": "Pm", "share": 75}, "added_cations_1e14_per_cm2": {"Pm": 5.44, "Sn": 1.81}, "method": "Learned potentials made this structure. NEP89 quenched the two films, and PET-MAD relaxed them, and then, with every mass set to 25 u, melted the middle of the stack at 5000 K, held it at 3200 K for 4.5 ps, cooled it to 1400 K in 9 ps and then to 100 K, and relaxed it. r²SCAN in our DFT code at 500 eV (PAW, Γ point, dipole correction) then relaxed it for up to 12 steps, towards 0.12 eV/Å. Atoms tagged 0 stayed where the potentials put them, and those tagged 2 moved as one body. The undoped stacks' and crystalline oxides' values were calculated beforehand in our DFT code, with the same PAW files. A threshold shift is the vacuum step of a blank, which is the same stack with a layer of HfO₂, less this stack's. The learned potential is poor for open 4f shells, so it melted La in place of Pm, and only the DFT relaxation tells the two apart. There Pm is trivalent, with its 4f electrons held in the core, so their levels are left out of the gap.", "check_against_measurements": "This method missed its check: for six elements, differences between mean shifts were 0.32 V off, where 0.25 was allowed and predicting no change gives 0.44. That supports a large change's direction, and not its size. The other quantities are unchecked. No measured shift was compared for Pm. No measured shift was compared for Sn.", "limits": "There is no silicon channel, gate metal or fixed charge, and the layer was put at the interface by hand. The potentials have no explicit long-range electrostatics. PET-MAD's energies favour large dipoles more than r²SCAN's do, so it probably exaggerates differences between layers. The slab's free faces can set its gap. The melt's height is fixed by an assumed volume for each oxide, which the added thickness mostly repeats.", "note": "This is one small glass. Its step scatters from glass to glass by 0.6 to 1.2 V, depending on the layer, so only the mean of many is a prediction. A state's shares are as our DFT code divides it among the atoms, and another division would give other shares.", "caution": "Some of these results are doubtful; see the notes after them.", "zero_of_the_shifts": "The blank only adds HfO₂ to HfO₂, which should shift nothing, yet its vacuum step lies 0.26 ± 0.05 V from that of the stack with no layer, for an unknown cause. So the zero of these shifts is unsure by about that much, and those from the blank were mostly more negative than the measured ones.", "threshold_shift_of_all_cells_V": {"mean": -0.425, "standard_error": 0.08, "cells": 123, "mean_from_the_stack_with_no_layer": -0.168}, "r2SCAN": {"vacuum_step_hafnia_less_silica_eV": -1.306, "slab_gap_eV": 3.491, "highest_filled_state_shares": {"O": 0.95, "Si": 0.04, "Hf": 0.0, "Pm": 0.01, "Sn": 0.0}, "lowest_empty_state_shares": {"O": 0.61, "Si": 0.04, "Hf": 0.04, "Pm": 0.09, "Sn": 0.22}, "threshold_shift_V": -0.286, "largest_force_left_eV_per_angstrom": 0.113, "dopants": {"Pm": {"effective_coordination_number": 5.16, "oxygen_bond_angstrom": 2.356, "share_of_its_oxygens_on_Si": 0.36, "share_of_its_oxygens_on_Hf": 0.61}, "Sn": {"effective_coordination_number": 4.73, "oxygen_bond_angstrom": 2.006, "share_of_its_oxygens_on_Si": 0.4, "share_of_its_oxygens_on_Hf": 0.4}}, "Si_O_Si_bridges": 41, "oxygens_on_one_Si": 14, "O_O_bonds": 0}, "structure_from_the_learned_potentials": {"cell_angstrom": [10.5, 10.5, 29.0], "elements": "O O O Si O Si O Si O O O Si Si O Si O Si O O Si O O O Si Si O O O Si Si O Si O Si O Si O Si O Si O O Si O Si O O O O Si O O O O O O O O O O Si O Si O Si O O O O O Si O O O O O Hf O Hf Hf Hf Hf O O O O Hf O O Hf O O Hf O O Hf O O Hf O O O Hf O O O O Hf O Hf Hf O O O Hf O Hf O Hf O Hf O O Hf O O O O O O O O O O Hf Hf O Hf O Hf O O Hf O Pm O O Pm O O O O O O O Pm O O Sn O O Pm Pm Sn Pm", "tags": "000101100101110000010110110111000110101010011011010010101100001101010001111121112211212122222212221121112121221222111212111222212112112122122112111111111111111111111", "positions_angstrom": [[5.747, 2.725, 7.621], [1.735, 3.892, 5.652], [0.318, 4.396, 7.799], [6.122, 3.248, 9.14], [6.294, 5.914, 7.481], [5.695, 4.884, 13.947], [1.434, 3.741, 10.076], [0.259, 4.372, 6.172], [9.318, 0.576, 5.391], [6.36, 2.093, 10.278], [5.131, 6.697, 5.385], [9.089, 10.135, 10.998], [0.656, 4.969, 9.276], [3.393, 3.231, 11.709], [8.843, 1.992, 6.051], [10.344, 5.91, 5.768], [7.461, 5.685, 8.583], [9.013, 8.357, 6.031], [1.593, 8.544, 7.755], [6.865, 8.091, 10.481], [6.5, 4.325, 5.43], [5.721, 8.962, 9.693], [3.836, 6.41, 16.744], [5.953, 2.95, 6.032], [1.646, 7.824, 9.22], [6.265, 7.915, 11.981], [3.918, 0.04, 8.618], [9.928, 5.333, 10.232], [7.204, 1.912, 11.738], [4.289, 8.94, 8.932], [9.634, 3.344, 5.561], [9.035, 6.769, 6.233], [1.346, 0.962, 8.423], [1.725, 3.179, 11.548], [6.617, 3.799, 14.623], [6.416, 5.857, 5.852], [0.654, 8.134, 10.393], [2.049, 9.017, 6.272], [4.968, 4.212, 9.806], [10.226, 0.905, 8.454], [7.096, 6.564, 9.921], [4.352, 7.884, 7.724], [3.193, 3.701, 6.38], [1.692, 6.207, 8.986], [6.104, 7.829, 13.604], [0.735, 9.336, 5.415], [3.111, 8.381, 9.887], [3.382, 5.847, 11.45], [9.304, 1.963, 7.62], [4.302, 4.584, 11.272], [8.743, 6.346, 7.805], [9.842, 10.011, 7.727], [6.047, 1.503, 12.836], [4.4, 3.028, 5.467], [8.296, 8.824, 10.409], [3.531, 5.275, 6.862], [5.532, 4.594, 12.356], [4.262, 4.845, 14.709], [7.236, 1.981, 5.716], [2.794, 10.474, 6.38], [9.833, 9.723, 6.127], [7.792, 6.409, 5.277], [3.515, 4.934, 16.175], [10.13, 9.774, 12.145], [3.943, 6.858, 6.488], [9.718, 0.715, 9.957], [7.516, 4.09, 8.9], [1.982, 7.716, 14.914], [2.828, 7.73, 5.674], [3.059, 2.506, 7.503], [2.815, 0.906, 7.732], [7.89, 0.459, 11.679], [7.045, 0.414, 19.015], [2.049, 2.926, 20.038], [2.487, 9.72, 12.664], [2.164, 9.878, 16.666], [0.433, 5.68, 23.292], [4.28, 1.182, 18.517], [8.043, 3.131, 15.769], [4.083, 6.878, 19.488], [2.184, 8.344, 22.188], [7.432, 5.681, 23.292], [2.198, 7.818, 20.055], [10.068, 9.344, 17.244], [7.433, 6.933, 21.709], [9.4, 4.58, 14.881], [9.182, 8.344, 22.19], [7.249, 1.299, 15.756], [7.43, 4.209, 21.905], [5.679, 3.093, 22.194], [0.431, 9.459, 21.905], [9.181, 4.533, 23.72], [7.434, 0.428, 23.298], [7.43, 1.682, 21.717], [8.683, 5.699, 19.345], [0.432, 0.428, 23.299], [5.687, 9.781, 23.72], [2.182, 4.531, 23.722], [0.237, 0.645, 16.446], [1.951, 4.568, 15.84], [7.435, 9.462, 21.901], [5.116, 9.9, 16.412], [7.394, 7.244, 19.536], [5.691, 3.256, 20.024], [5.677, 1.725, 23.671], [1.566, 1.576, 11.753], [2.18, 6.973, 23.66], [7.523, 4.037, 19.426], [5.682, 6.976, 23.662], [3.931, 5.68, 23.29], [5.476, 9.956, 18.452], [3.929, 4.207, 21.902], [9.18, 9.78, 23.723], [9.184, 1.723, 23.671], [8.744, 9.925, 18.698], [7.32, 8.553, 18.004], [3.558, 8.284, 15.92], [2.18, 1.721, 23.673], [0.625, 3.605, 14.725], [5.68, 4.535, 23.716], [1.543, 8.88, 18.407], [3.103, 5.174, 19.299], [0.837, 7.132, 17.811], [2.18, 3.09, 22.197], [0.432, 6.932, 21.707], [3.932, 6.933, 21.707], [2.185, 9.778, 23.718], [8.171, 3.112, 12.089], [9.184, 6.974, 23.664], [4.236, 0.552, 14.224], [9.478, 1.245, 18.008], [0.432, 1.68, 21.715], [10.34, 6.796, 13.29], [5.602, 8.388, 20.016], [9.18, 3.093, 22.196], [3.892, 3.16, 19.184], [3.929, 1.682, 21.715], [5.685, 8.344, 22.188], [10.494, 9.952, 14.785], [3.934, 0.428, 23.298], [3.937, 9.46, 21.904], [9.304, 3.103, 20.016], [0.41, 1.799, 19.426], [0.432, 4.208, 21.905], [0.68, 5.756, 19.618], [6.554, 6.304, 14.013], [0.577, 10.323, 19.454], [10.29, 7.62, 15.426], [9.048, 8.433, 20.052], [3.714, 8.487, 18.152], [5.946, 5.838, 19.294], [0.876, 3.936, 12.728], [7.072, 8.99, 14.216], [4.621, 8.062, 14.182], [4.024, 3.713, 17.177], [8.974, 5.274, 12.247], [1.592, 1.683, 14.638], [9.84, 2.209, 15.497], [6.147, 0.206, 14.634], [7.566, 3.728, 17.546], [1.455, 1.881, 17.61], [3.477, 1.436, 16.264], [1.861, 7.449, 12.325], [0.919, 0.269, 13.239], [3.968, 0.744, 11.907]]}, "structure_after_r2SCAN": {"cell_angstrom": [10.5, 10.5, 29.0], "elements": "O O O Si O Si O Si O O O Si Si O Si O Si O O Si O O O Si Si O O O Si Si O Si O Si O Si O Si O Si O O Si O Si O O O O Si O O O O O O O O O O Si O Si O Si O O O O O Si O O O O O Hf O Hf Hf Hf Hf O O O O Hf O O Hf O O Hf O O Hf O O Hf O O O Hf O O O O Hf O Hf Hf O O O Hf O Hf O Hf O Hf O O Hf O O O O O O O O O O Hf Hf O Hf O Hf O O Hf O Pm O O Pm O O O O O O O Pm O O Sn O O Pm Pm Sn Pm", "tags": "000101100101110000010110110111000110101010011011010010101100001101010001111121112211212122222212221121112121221222111212111222212112112122122112111111111111111111111", "positions_angstrom": [[5.747, 2.725, 7.621], [1.735, 3.892, 5.652], [0.318, 4.396, 7.799], [6.095, 3.293, 9.118], [6.294, 5.914, 7.481], [5.877, 5.031, 13.763], [1.533, 3.78, 9.994], [0.259, 4.372, 6.172], [9.318, 0.576, 5.391], [6.27, 2.146, 10.268], [5.131, 6.697, 5.385], [9.058, 10.173, 10.933], [0.682, 4.992, 9.253], [3.473, 3.296, 11.678], [8.843, 1.992, 6.051], [10.344, 5.91, 5.768], [7.461, 5.685, 8.583], [9.013, 8.357, 6.031], [1.593, 8.544, 7.755], [6.91, 8.14, 10.387], [6.5, 4.325, 5.43], [5.782, 9.003, 9.579], [3.931, 6.501, 16.619], [5.953, 2.95, 6.032], [1.676, 7.834, 9.22], [6.286, 8.078, 11.878], [3.918, 0.04, 8.618], [9.972, 5.32, 10.238], [7.224, 1.952, 11.656], [4.31, 8.947, 8.917], [9.634, 3.344, 5.561], [9.035, 6.769, 6.233], [1.346, 0.962, 8.423], [1.812, 3.217, 11.456], [6.837, 3.93, 14.351], [6.416, 5.857, 5.852], [0.715, 8.149, 10.415], [2.049, 9.017, 6.272], [4.937, 4.293, 9.712], [10.226, 0.905, 8.454], [7.1, 6.588, 9.9], [4.352, 7.884, 7.724], [3.193, 3.701, 6.38], [1.696, 6.23, 8.94], [6.237, 7.953, 13.491], [0.735, 9.336, 5.415], [3.156, 8.354, 9.874], [3.337, 5.883, 11.414], [9.304, 1.963, 7.62], [4.326, 4.682, 11.196], [8.743, 6.346, 7.805], [9.842, 10.011, 7.727], [6.078, 1.599, 12.784], [4.4, 3.028, 5.467], [8.354, 8.842, 10.292], [3.531, 5.275, 6.862], [5.621, 4.761, 12.186], [4.475, 5.013, 14.563], [7.236, 1.981, 5.716], [2.794, 10.474, 6.38], [9.833, 9.723, 6.127], [7.792, 6.409, 5.277], [3.643, 5.036, 15.975], [10.094, 9.871, 12.09], [3.943, 6.858, 6.488], [9.713, 0.785, 9.948], [7.516, 4.09, 8.9], [2.11, 7.803, 14.728], [2.828, 7.73, 5.674], [3.059, 2.506, 7.503], [2.815, 0.906, 7.732], [7.783, 0.443, 11.538], [7.02, 0.582, 18.762], [2.031, 3.079, 19.745], [2.601, 9.756, 12.457], [2.193, 10.025, 16.46], [0.43, 5.851, 22.984], [4.226, 1.305, 18.311], [8.139, 3.175, 15.576], [4.092, 6.98, 19.172], [2.181, 8.515, 21.879], [7.429, 5.852, 22.984], [2.158, 7.912, 19.76], [10.072, 9.42, 16.994], [7.43, 7.104, 21.4], [9.552, 4.647, 14.771], [9.179, 8.515, 21.882], [7.241, 1.404, 15.629], [7.428, 4.38, 21.596], [5.676, 3.264, 21.886], [0.428, 9.63, 21.596], [9.178, 4.704, 23.411], [7.431, 0.599, 22.99], [7.427, 1.853, 21.408], [8.735, 5.879, 19.098], [0.429, 0.598, 22.99], [5.684, 9.952, 23.411], [2.179, 4.702, 23.413], [0.279, 0.715, 16.181], [2.104, 4.685, 15.569], [7.432, 9.633, 21.592], [5.103, 10.066, 16.23], [7.416, 7.397, 19.24], [5.703, 3.423, 19.73], [5.674, 1.896, 23.362], [1.688, 1.608, 11.61], [2.178, 7.144, 23.351], [7.542, 4.214, 19.159], [5.679, 7.147, 23.354], [3.928, 5.851, 22.982], [5.45, 10.119, 18.261], [3.926, 4.378, 21.594], [9.177, 9.95, 23.414], [9.181, 1.894, 23.362], [8.699, 10.081, 18.371], [7.298, 8.714, 17.711], [3.645, 8.386, 15.751], [2.177, 1.892, 23.364], [0.736, 3.624, 14.601], [5.677, 4.706, 23.408], [1.516, 8.991, 18.144], [3.063, 5.307, 19.027], [0.826, 7.215, 17.518], [2.177, 3.261, 21.888], [0.429, 7.103, 21.398], [3.93, 7.104, 21.398], [2.182, 9.949, 23.409], [8.258, 3.101, 11.965], [9.182, 7.145, 23.356], [4.229, 0.673, 14.092], [9.473, 1.386, 17.691], [0.429, 1.851, 21.406], [10.478, 6.816, 13.169], [5.604, 8.532, 19.735], [9.177, 3.263, 21.887], [3.895, 3.282, 18.939], [3.926, 1.852, 21.406], [5.682, 8.515, 21.879], [10.644, 9.933, 14.595], [3.931, 0.599, 22.989], [3.934, 9.631, 21.595], [9.314, 3.27, 19.714], [0.409, 1.981, 19.115], [0.429, 4.378, 21.596], [0.709, 5.953, 19.38], [6.77, 6.434, 13.828], [0.654, 10.519, 19.124], [10.459, 7.687, 15.244], [9.042, 8.64, 19.749], [3.697, 8.626, 17.923], [5.966, 6.0, 19.014], [0.908, 3.939, 12.613], [7.151, 9.144, 14.109], [4.758, 8.114, 14.092], [4.097, 3.763, 16.931], [9.148, 5.223, 12.268], [1.678, 1.709, 14.468], [9.853, 2.18, 15.116], [6.152, 0.321, 14.493], [7.641, 3.901, 17.296], [1.43, 2.102, 17.264], [3.458, 1.492, 16.107], [1.963, 7.516, 12.254], [1.029, 0.281, 13.046], [4.035, 0.906, 11.844]]}, "notes_on_the_results": {"known_limit": "Where our DFT code holds a lanthanide's 4f shell in the core, it uses pslibrary's PAW files with an added f projector. That projector was set by agreement with VASP, so a repeat in VASP isn't wholly independent. "}, "run_times": ["melt and quench of 2 cells with the learned potential PET-MAD, 64 runs (165 atoms): 2,199 to 6,314 s each on 4 vCPUs (AMD EPYC, Intel Xeon).", "r²SCAN relaxation in our DFT code, 126 runs (165 atoms): 157 to 1,215 s each on 16 vCPUs (AMD EPYC, Intel Xeon).", "HSE06 single point in our DFT code, 4 runs (165 atoms): 413 to 1,012 s each on 16 vCPUs (AMD EPYC, Intel Xeon)."]}